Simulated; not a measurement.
{"formula": "NiV2Se4S2", "space_group": "C2/m", "property": "band gap", "method": {"name": "HSE06, without phonons or spin–orbit coupling", "program": "dft", "known_error": "In our tests HSE06 closed several narrow gaps, of up to 0.3 eV, and an optical one of 0.75 eV. A zero can also be false where the real crystal has a lower symmetry."}, "notes": ["The calculation keeps the crystal's symmetry, so it could miss a gap that needs orbitals or charges to order, or atoms to pair."], "structure": {"cell": {"a": 12.173, "b": 3.167, "c": 9.742, "beta": 116.1}, "sites": [["Ni", "2a", 0, 0, 0], ["V", "4i", 0.3302, 0, 0.7183], ["Se", "4i", -0.0016, 0, 0.2358], ["Se", "4i", 0.3351, 0, 0.4525], ["S", "4i", 0.1978, 0, 0.1218]], "relaxed_in": "r²SCAN+rVV10", "starting_structure": "a calculated one from the Open Quantum Materials Database"}, "values": {"band_gap_eV": 0.0}, "ground_state": {"method": "r²SCAN+rVV10", "program": "dft", "energy_above_hull_meV_per_atom": 96, "band_gap_eV": 0.0, "magnetic_order": "none"}, "notes_on_the_results": {"notes": ["The valence and conduction bands overlap, by at least 0.69 eV."]}, "run_times": {"this_property": ["HSE06 single point with band energies (9 atoms, 108 k-points, bands at 11 k-points): 32 s on 16 vCPUs (AMD EPYC).", "HSE06 single point (9 atoms, 108 k-points): 26 s on 16 vCPUs (AMD EPYC).", "Together these used 15 vCPU-minutes."]}}